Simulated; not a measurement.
{"formula": "BaZnF4", "space_group": "Cmc2_1", "property": "the elastic constants, and the bulk, shear and Young's moduli", "method": {"name": "small strains, starting from the crystal as relaxed in LAK", "program": "VASP 6.6.1", "run_in": "LAK", "as_run": ["VASP strained the relaxed crystal, in LAK."], "by_quantity": ["bulk modulus: LAK, Hill's mean"], "in_general": "The cell is strained slightly along each independent direction, its atoms are relaxed, and the elastic constants are read from the stresses, in the ground state's own method and magnetic order. The moduli are Hill's means for a dense polycrystal at 0 K. They say how a perfect crystal gives at first, and nothing of when it yields or breaks. Our DFT code, VASP or ABINIT gives the forces and stresses, and our own scripts fit the constants to them. Outside our DFT code they also relax the atoms, and they correct VASP's stress for its cutoff."}, "notes": ["VASP strained the relaxed crystal, in LAK."], "structure": {"cell": {"a": 4.239, "b": 14.497, "c": 5.872}, "sites": [["Ba", "4a", 0, 0.146, 0], ["Zn", "4a", 0, 0.4118, 0.0361], ["F", "4a", 0, 0.0764, 0.5469], ["F", "4a", 0, 0.3009, 0.2395], ["F", "4a", 0, 0.3299, 0.7672], ["F", "4a", 0, 0.4716, 0.3604]], "relaxed_in": "LAK", "starting_structure": "a measured one from the Crystallography Open Database"}, "values": {"bulk_modulus_in_GPa": 65, "shear_modulus_in_GPa": 28, "Young's_modulus_in_GPa": 74}, "notes_on_the_results": {"notes": ["Elastic constants in GPa (atoms relaxed under strains of about 1%, x along a and y in the plane of a and b): C₁₁ = 137, C₁₂ = 44.8, C₁₃ = 68.8, C₂₂ = 80.7, C₂₃ = 39.0, C₃₃ = 89.3, C₄₄ = 23.4, C₅₅ = 43.2, C₆₆ = 29.4.", "A polycrystal, by Hill's mean: bulk modulus 64.7 GPa, shear modulus 28.2 GPa, Young's modulus 73.8 GPa, Poisson's ratio 0.31."]}, "run_times": {"this_calculation": ["The learned potential PET-OMat, finite-difference Hessian to precondition DFT's relaxation, 7 runs (12 atoms): 12 to 14 s each on 4 vCPUs (Intel Xeon), summing to 88 s.", "VASP, LAK relaxation in a fixed cell for the elastic constants, 7 runs (12 atoms, 135 k-points): from 5.9 min (3 steps) to 12 min (10 steps) on 16 vCPUs, summing to 69 min.", "Together these used 19 vCPU-hours."]}}